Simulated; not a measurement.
{"formula": "BaPdGe2", "space_group": "R-3m", "property": "optical response and colour of a metal", "method": {"name": "r²SCAN", "program": "dft", "known_error": "In our tests on 21 metals, its reflectance near 633 nm missed the measured one by 4 percentage points in the median, but by 19 to 28 in copper, TiN and AuAl₂, and in an earlier test by 38 in VN."}, "notes": ["The spectrum is that of independent particles, without local fields or spin–orbit coupling. The free electrons' damping isn't calculated, but taken as 0.1 eV. The transitions between bands are smeared by 0.1 eV, and their lifetimes, which would smooth peaks and dips, are left out.", "A reflectance is a flat surface's at normal incidence, and the colour is that of its mirror reflection in daylight. They and ε are means over polarisations. The film is free-standing and has that mean ε, and the sunlight is AM1.5G. The sphere is far smaller than the wavelength, and a value for a range is a mean over photon energy. The dip is the lowest clear local minimum from 390 to 750 nm, and its place is only rough.", "The lowest plasmon is taken as the first energy at which ε₁ rises through zero with an ε₂ under 2, or under 5 if that zero is sharp. The strongest peak of energy loss can lie far higher. Over 8 eV ε₁ often grazes zero, so the plasmon can be many eV wide, and another zero could have counted. Its energy hasn't been tested against measurement."], "structure": {"cell": {"a": 4.312, "c": 17.813}, "sites": [["Ba", "3a", 0, 0, 0], ["Pd", "3b", 0, 0, 0.5], ["Ge", "6c", 0, 0, 0.2079]], "relaxed_in": "r²SCAN", "starting_structure": "a calculated one from the Alexandria database"}, "values": {"unscreened_plasma_energy_of_free_electrons_eV": 3.89, "least_unscreened_plasma_energy_over_polarisations_eV": 2.77, "polarisation_of_plasmon_and_onset": "across c", "lowest_plasmon_eV": 11.86, "interband_onset_eV": null, "reflectance_percent": {"450 nm": 37, "550 nm": 43, "633 nm": 45, "650 nm": 45}, "permittivity_at_633_nm": {"ε1": 0.48, "ε2": 12}, "dip_in_reflectance": {"wavelength_nm": 440, "reflectance_percent": 36}, "interband_ε2": {"0.5 eV": 17, "0.75 eV": 18, "1 eV": 23, "1.25 eV": 19, "1.5 eV": 17, "2 eV": 12, "3 eV": 11, "5 eV": 7.1}, "colour_CIELAB": {"L*": 71, "a*": -1, "b*": 6, "C*": 6}, "sunlight_absorbed_by_an_opaque_piece_percent": 52, "daylight_through_a_10_nm_film_percent": 38, "width_of_hyperbolic_range_eV": 0.0, "absorption_of_a_small_sphere_in_water_um2_per_um3": {"400 to 700 nm": 17, "700 to 1350 nm": 7.2}, "mean_interband_ε2_from_800_to_2500_nm": 19}, "ground_state": {"method": "r²SCAN", "program": "dft", "energy_above_hull_meV_per_atom": 22, "magnetic_order": "none"}, "notes_on_the_results": {"notes": ["The free electrons' plasma energy is 3.89 eV (4.3 across c and 2.8 along c). The plasmon is given for light polarised across c, where the crystal conducts best. That polarisation's ε₁ first rises through zero at 2.62 eV, but with an ε₂ of 10 that is too damped to count as a plasmon. The lowest zero that is sharp, or has little loss, is the plasmon at 11.86 eV.", "Up to 8 eV, the mean ε₂ of the transitions between bands has local peaks of 24 at 1.0 eV and 12 at 3.2 eV. For light polarised across c, the ε₂ of the transitions between bands is already over 1 at 0.3 eV, the lowest energy that is looked at, so no onset is given. A clear window, in which it stays under 1 just above the plasmon, is looked for only where the plasmon lies under 5 eV.", "At 633 nm, by axis, ε is −2.4 + 15i across c and 6.2 + 6.8i along c. Depending on the polarisation, it reflects 52% across c and 30% along c, a contrast of 23 points by the unrounded values.", "The absorption of a small sphere of it in water has no strong, clear peak between 0.5 and 5 eV, but rises to 69 μm² per μm³ by 5 eV. The sphere's plasmon needs ε₁ near −3.5 and a small ε₂.", "From 0.65 eV to 2.61 eV, ε₁ is negative for one polarisation and positive for another, and that is the widest of several such stretches. But to count as hyperbolic it has to be larger in size than ε₂ in both, and no such range is 0.05 eV wide. Within that stretch it comes nearest at 0.68 eV, where ε is −11 + 26i across c and 3.1 + 7.6i along c."]}, "run_times": {"this_property": ["r²SCAN single point with independent-particle optics (4 atoms, 700 k-points, 175-point k-mesh for the optics, 67 bands, k·p interpolation between the k-points): 39 s on 4 vCPUs (Intel Xeon)."]}}